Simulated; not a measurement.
{"formula": "Rb2SnBr6", "space_group": "Fm-3m", "property": "the gap and the moments in a hybrid functional", "method": {"name": "a hybrid functional, starting from the crystal as relaxed in r²SCAN+rVV10", "program": "dft", "settings": {"hybrid": "r2SCAN0"}, "run_in": "r²SCAN0", "as_run": ["The DFT code calculated the crystal as relaxed in r²SCAN+rVV10, with no atom moved, in r²SCAN0, which has 25% exact exchange at every range, with the rest of exchange and correlation from r²SCAN."], "in_general": "Bands and any moments are made self-consistent in the hybrid from the ground state's magnetic order, with atoms held and without spin–orbit coupling. The less a crystal screens, the more exact exchange it needs. In our tests against 125 nonmagnetic solids' measured gaps, HSE06 was mostly nearer where PBE0 gave under 5 eV, which averaged 0.5 too wide. PBE0 was nearer above. Beyond 6.5 eV both fell short. The DFT code gives the levels and the moments, and our own scripts find the band edges among them."}, "notes": ["The DFT code calculated the crystal as relaxed in r²SCAN+rVV10, with no atom moved, in r²SCAN0, which has 25% exact exchange at every range, with the rest of exchange and correlation from r²SCAN."], "structure": {"cell": {"a": 10.588}, "sites": [["Rb", "8c", 0.25, 0.25, 0.25], ["Sn", "4a", 0, 0, 0], ["Br", "24e", 0.2468, 0, 0]], "relaxed_in": "r²SCAN+rVV10", "starting_structure": "a calculated one from the Materials Project"}, "values": {"band_gap_by_r²SCAN0_in_eV": 3.17}, "notes_on_the_results": {"notes": ["Band gap (r²SCAN0): 3.17 eV, direct, at Γ. r²SCAN+rVV10's own gap is 1.55 eV, and direct."]}, "run_times": {"this_calculation": ["r²SCAN0 single point with band energies (9 atoms, 3×3×3 k-mesh, bands at 3 k-points): 14 s on 16 vCPUs (AMD EPYC)."]}}